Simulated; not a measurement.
{"formula": "NaVO2(IO3)2·H2O", "space_group": "P2_1", "property": "band gap", "method": {"name": "HSE06, without phonons or spin–orbit coupling, but for the values that name the coupling", "program": "dft"}, "notes": ["The change that spin–orbit coupling makes to the gap is from HSE06 made self-consistent with it.", "Coordinates of k are in the reciprocal axes of the conventional cell."], "values": {"band_gap_eV": 4.41, "gap_type": "indirect", "valence_top_at": "zone-boundary point k = (0, 0, 0.5)", "conduction_bottom_at": "zone-boundary point k = (0.5, 0.5, −0.5)", "least_direct_gap_eV": 4.5, "least_direct_gap_at": "zone-boundary point k = (0.5, 0, 0)", "band_gap_with_spin_orbit_eV": 4.4, "least_direct_gap_with_spin_orbit_eV": 4.48}, "structure": {"cell": {"a": 8.95, "b": 5.05, "c": 9.108, "beta": 111.42}, "sites": [["Na", "2a", 0.0377, 0, 0.3204], ["V", "2a", 0.2731, 0.5226, 0.618], ["H", "2a", 0.1178, 0.7078, 0.0834], ["H", "2a", 0.0308, 0.5224, 0.1634], ["I", "2a", 0.324, 0.9335, 0.9385], ["I", "2a", 0.3729, 0.3537, 0.3113], ["O", "2a", 0.1176, 0.6554, 0.1868], ["O", "2a", 0.1187, 0.7072, 0.5336], ["O", "2a", 0.1227, 0.7998, 0.8806], ["O", "2a", 0.2174, 0.2992, 0.7181], ["O", "2a", 0.2487, 0.1507, 0.1522], ["O", "2a", 0.2558, 0.287, 0.4388], ["O", "2a", 0.3909, 0.7629, 0.7877], ["O", "2a", 0.4242, 0.6938, 0.0888], ["O", "2a", 0.479, 0.5921, 0.5813]], "relaxed_in": "r²SCAN+rVV10", "starting_structure": "a measured one from the Crystallography Open Database"}, "ground_state": {"method": "r²SCAN+rVV10", "program": "dft", "energy_above_hull_meV_per_atom": 0, "band_gap_eV": 3.27, "band_gap_with_spin_orbit_eV": 3.25, "magnetic_order": "none"}, "notes_on_the_results": {"notes": ["The remaining notes are on the crystal's structure and ground state.", "Its volume ends 6% smaller than in the measured structure from which it began. The calculation leaves out thermal and zero-point expansion."], "on_the_method": {"known_error": "In our tests on 35 oxides of early transition metals to which it gave over 4 eV, HSE06's gap was always wider than the measured one, mostly an edge of absorption, by 1.0 eV on average."}}, "run_times": {"this_property": ["HSE06 single point with band energies, 2 runs (30 atoms): 21 s (12 k-points, bands at 3 k-points) and 31 s (18 k-points, bands at 6 k-points) on 16 vCPUs (AMD EPYC).", "HSE06+SOC single point with band energies (30 atoms, 12 k-points, bands at 3 k-points): 1.9 min on 32 vCPUs (AMD EPYC).", "Together these used 73 vCPU-minutes."]}}